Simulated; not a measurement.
{"formula": "Li2FeGaO4", "space_group": "P2/m", "property": "effective masses", "method": {"name": "r²SCAN+U without spin–orbit coupling or phonons, as the bare bands' conductivity masses, averaged over each edge's carriers at 300 K", "program": "The DFT code and BoltzTraP2 26.3.1", "known_error": "We have no test on magnets, whose masses depend strongly on the functional and the U."}, "notes": ["A carrier's mass is the harmonic mean over directions.", "The distance to the next band is the least at one k-point, among the states within 0.1 eV of the edge.", "The moments are held in their order, which a real crystal may have lost at 300 K. Another order, even of nearly the same energy, can halve or double a heavy mass.", "Values are capped at 50 mₑ. A heavier mass is only rough, and the interpolation's noise can make it far too light.", "These masses can depend strongly on the U, and with the same U two codes differed by a quarter in one of our tests. Real carriers in such a crystal may hop as small polarons, which are left out.", "The remaining notes are on the crystal's structure and ground state.", "In our tests on oxides, the gap in r²SCAN with a U missed measured ones by 0.5 eV on average, and was about as often too wide as too narrow.", "r²SCAN+U can choose the wrong magnetic order, or give one to a crystal that really has none."], "values": {"electron_mass_mₑ": 2.3, "electron_masses_by_direction_mₑ": {"along b": 0.78, "along c": "over 50", "normal to the bc plane": "over 50"}, "electron_density_of_states_mass_mₑ": 6.7, "effective_density_of_conduction_states_at_300_K_per_cm3": 4.4e+20, "distance_to_the_next_conduction_band_of_its_spin_eV": 0.59, "hole_mass_mₑ": 2.1, "hole_masses_by_direction_mₑ": {"along b": 0.7, "at 17° from c": "over 50", "at 17° from the normal to the bc plane": "over 50"}, "hole_density_of_states_mass_mₑ": 7.8, "effective_density_of_valence_states_at_300_K_per_cm3": 5.5e+20, "distance_to_the_next_valence_band_of_its_spin_eV": 0.12}, "structure": {"cell": {"a": 5.092, "b": 2.929, "c": 5.11, "beta": 109.51}, "sites": [["Li", "1a", 0, 0, 0], ["Li", "1e", 0.5, 0.5, 0], ["Fe", "1f", 0, 0.5, 0.5], ["Ga", "1g", 0.5, 0, 0.5], ["O", "2m", 0.2475, 0, 0.7286], ["O", "2n", 0.2626, 0.5, 0.2743]], "relaxed_in": "r²SCAN+U (U = 2.5 eV on Fe)", "starting_structure": "a calculated one, made by putting other elements into a structure from the Materials Project or the Crystallography Open Database and relaxing it with the learned potential PET-OMat"}, "ground_state": {"method": "r²SCAN+U", "program": "dft", "energy_above_hull_meV_per_atom": 39, "magnetic_order": "antiferromagnetic"}, "notes_on_the_results": {"notes": ["Electrons: 0.78 mₑ along b, 68 along c and 830 normal to the bc plane, with a harmonic mean of 2.31. Their density-of-states mass, with all bands and valleys, is 6.73 mₑ. At the edge's own wavevector, the next band of its spin lies 0.70 eV higher. Among the states within 0.1 eV of the edge, that vertical distance falls to about 0.59 eV.", "Holes: 0.70 mₑ along b, 190 at 17° from c and 220 at 17° from the normal to the bc plane, with a harmonic mean of 2.08. Their density-of-states mass, with all bands and valleys, is 7.79 mₑ. At the edge's own wavevector, the next band of its spin lies 0.24 eV lower. Among the states within 0.1 eV of the edge, that vertical distance falls to about 0.12 eV.", "The magnetic cell is twice as large as the crystal's primitive cell. That folds the bands, so the next band can be the same one, brought from another wavevector."]}, "run_times": {"this_property": ["r²SCAN+U single point with band energies, 5 runs (16 atoms, 280 k-points, spin-polarised): from 13 s (bands at 254 k-points) to 64 s (bands at 320 k-points) on 16 vCPUs, summing to 2.6 min.", "BoltzTraP2, band interpolation and Boltzmann transport (16 atoms, 8 bands, 611 irreducible k-points): 9 s on 4 vCPUs (Intel Xeon).", "Together these used 42 vCPU-minutes."]}}